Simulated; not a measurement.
{"formula": "AgInS2", "space_group": "Pna2_1", "property": "core-level shift in X-ray photoemission", "of": {"line": "Ag 3d", "reference": "silver, in space group 225"}, "method": {"name": "r²SCAN without spin–orbit coupling, with a core electron taken out of one atom in a supercell of 32 atoms, and the valence electrons relaxed (ΔSCF). Our own script subtracts the reference crystal's result", "program": "VASP 6.6.1, with our DFT code and pydefect 0.10.1 for a charged supercell's images", "known_error": "In our tests on 31 lines of mostly covalent crystals with a gap and no oxygen or halogen, it missed the measured shifts by 0.3 eV on average, usually too high, and by about 0.9 in diamond, AlN and ZnS, while in ionic oxides most shifts were about 1 eV too high."}, "notes": ["The hole leaves the supercell charged. The screening part includes a correction of +0.35 eV for its periodic images, with the electrons' permittivity of 6.3 to 6.5 that our DFT code gives in r²SCAN.", "Counted from the valence band's top, as the known error's measurements of such crystals are too, a shift tells as much of that top as of the atom's charge. Counted from the Fermi level, as most spectra are, the line would lie higher by up to that top's real distance from the conduction band. The top is r²SCAN's, whose error differs between kinds of state, so a small shift between two crystals with unlike tops may be the functional's.", "A positive shift is a higher binding energy than the reference's. The initial-state part is from the level's depth in the ground state, and the screening part is positive where the hole is screened less well than in the reference. Satellites, vibrations and surfaces are left out.", "The level's depth is from the crystal's own cell, and the screening part from two runs of the supercell with the same settings, with the hole and without. There the hole's atom is a species of its own, and the others may have softer PAW files.", "The reference was calculated at its measured structure.", "The remaining notes are on the crystal's structure and ground state.", "r²SCAN puts Cu's and Ag's filled d levels too high, so such a compound's gap is typically 0.6 to 1.1 eV too narrow, and can close."], "values": {"binding_energy_from_the_valence_band_top_eV": 367.12, "binding_energy_shift_eV": -1.18, "initial_state_part_eV": -2.15, "screening_part_eV": 0.97, "counted_from": "the valence band's top", "reference_counted_from": "the Fermi level"}, "structure": {"cell": {"a": 7.049, "b": 8.297, "c": 6.744}, "sites": [["Ag", "4a", 0.0883, 0.124, 0], ["In", "4a", 0.0771, 0.6258, -0.0046], ["S", "4a", 0.0719, 0.6217, 0.3637], ["S", "4a", 0.0892, 0.1285, 0.3786]], "relaxed_in": "r²SCAN", "starting_structure": "a measured one from the Crystallography Open Database"}, "ground_state": {"method": "r²SCAN", "program": "our DFT code", "energy_above_hull_meV_per_atom": 0, "magnetic_order": "none"}, "run_times": {"this_property": ["Our DFT code, r²SCAN DFPT permittivity and Born charges with their ground state (16 atoms, 96 k-points, 504-point k-mesh for the density and further k-points of its own for the field's response): 2.5 min on 16 vCPUs (AMD EPYC).", "pydefect, image-charge correction: 1 s on 4 vCPUs (Intel Xeon).", "Its runs, timed or not, include those on its reference."]}}